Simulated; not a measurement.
{"formula": "SrS3", "space_group": "Aea2", "property": "electric field gradients and quadrupole couplings", "method": {"name": "r²SCAN+rVV10", "program": "dft", "known_error": "In our tests on 74 crystals, 83 quadrupole couplings of various elements lay typically 10% from the measured ones, and within 25% four times in five, though small ones can be far off."}, "notes": ["The gradients are for atoms at rest. Vzz is the tensor's principal value of largest size. A coupling is the size of eQVzz/h, for the isotope's tabulated quadrupole moment Q (Stone, IAEA, INDC(NDS)-0833, 2021). A site's number counts its element's sites in the structure's order.", "The remaining notes are on the crystal's structure and ground state.", "A real form can lie above another if it is made at high pressure or temperature. DFT can also misrank two forms, as r²SCAN puts rutile above anatase, and hcp Co above bcc.", "The gap in r²SCAN+rVV10 is typically 20 to 30% too narrow, by our tests."], "values": {"sites": {"Sr": {"Vzz_1e21_V_per_m2": -4.55, "asymmetry": 0.47, "isotope": "87Sr", "quadrupole_coupling_size_MHz": 33.5, "highest_NQR_line_MHz": 5.49}, "S1": {"Vzz_1e21_V_per_m2": -28.1, "asymmetry": 0.51, "Vzz_axis": "at 90° to its shortest bond (to S)", "isotope": "33S", "quadrupole_coupling_size_MHz": 47.2, "highest_NQR_line_MHz": 24.6}, "S2": {"Vzz_1e21_V_per_m2": 27.1, "asymmetry": 0.1, "Vzz_axis": "towards a neighbouring S", "isotope": "33S", "quadrupole_coupling_size_MHz": 45.5, "highest_NQR_line_MHz": 22.8}}}, "structure": {"cell": {"a": 6.825, "b": 8.121, "c": 7.088}, "sites": [["Sr", "4a", 0, 0, 0], ["S", "4a", 0, 0, 0.4635], ["S", "8b", 0.1394, 0.1673, 0.6405]], "relaxed_in": "r²SCAN+rVV10", "starting_structure": "a calculated one from the Materials Project"}, "ground_state": {"method": "r²SCAN+rVV10", "program": "dft", "energy_above_hull_meV_per_atom": 22, "magnetic_order": "none"}, "notes_on_the_results": {"notes": ["By Löwdin's projections, S1's p orbital along the axis of Vzz holds 1.83 electrons, and the two across it 1.14 each on average; S2's p orbital along the axis of Vzz holds 1.03 electrons, and the two across it 1.74 each on average. These counts move charge from anions to cations, so they compare only between sites with like neighbours, and to about 0.03 electron. In our tests such counts followed large changes of a gradient, but not always those of about 10%.", "The remaining notes are on the crystal's structure and ground state.", "Another structure of this formula, one built by analogy with a form of BaS₃, in space group P-42_1m, lies 10 meV per atom below the crystal."]}, "run_times": {"this_property": ["r²SCAN+rVV10 single point with electric field gradients (8 atoms, 192 k-points): 12 s on 4 vCPUs (AMD EPYC).", "r²SCAN+rVV10 single point (8 atoms, 192 k-points): 17 s on 4 vCPUs (AMD EPYC).", "Together these used 1.9 vCPU-minutes."]}}